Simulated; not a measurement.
{"formula": "Ba3YScS6", "space_group": "R-3c", "property": "lattice thermal conductivity", "of": {"temperature_K": 600}, "method": {"name": "the phonons' Boltzmann equation with three-phonon, four-phonon and isotope scattering, and wave-like tunnelling between branches, on forces from r²SCAN+rVV10", "program": "The DFT code, phono3py 4.13 and FourPhonon 1.3, with our own scripts for the force constants", "known_error": "In our test of r²SCAN near 300 K on 7 crystals with such strongly damped phonons, it was typically a factor of 1.4 from the measured value, and mostly too low."}, "notes": ["Y and Sc are ordered here on sites with like surroundings, over which a real sample may mix them at random. The conductivity is the ordered model's. Scattering by disorder is left out, so the disordered alloy's may be several times lower, above all where it mixes unlike masses.", "The conductivity is a mean over directions, for the perfect lattice as it is at 0 K, whether or not that survives to this temperature.", "The force constants were fitted to the forces in 64 randomly displaced supercells, with Born charges found by perturbation theory with r²SCAN.", "The strongest bonds set the cubic forces' share, which says little of a loosely held atom.", "The carriers' medians are weighted by the heat that each mode carries, and that of the free path needn't be the product of the other two. These medians follow whichever modes still carry the heat, so more scattering can raise them.", "Branches are counted from the lowest at each wavevector.", "The phonons' mesh has 375 wavevectors, and a listed mode's share of the heat is that of all its equivalent wavevectors together. The modes nearest Γ also stand for the longer waves that the mesh misses, so their shares, and those of the lowest frequencies, depend on the mesh.", "Tunnelling between branches is in the conductivity, and is left out of the shares of the heat and of the medians.", "Wavevectors q are in the reciprocal axes of the conventional cell.", "The remaining notes are on the crystal's structure and ground state.", "The gap in r²SCAN+rVV10 is typically 20 to 30% too narrow, by our tests."], "caution": "Some of these results are doubtful; see the notes after them.", "values": {"conductivity_W_per_m_K": 1.2, "conductivity_by_axis_W_per_m_K": {"a": 1.0, "b": 1.0, "c": 1.7}, "isotopically_pure_conductivity_W_per_m_K": 1.2, "conductivity_in_100_nm_grains_W_per_m_K": 1.0, "conductivity_by_axis_within_one_100_nm_grain_W_per_m_K": {"a": 0.82, "b": 0.82, "c": 1.4}, "frequency_below_which_heat_is_carried_in_100_nm_grains_cm-1": {"50%": 50, "90%": 199}, "percent_of_heat_by_the_lowest_three_branches_in_100_nm_grains": 64, "lattice_thermal_diffusivity_mm2_per_s": 0.8, "isochoric_heat_capacity_MJ_per_m3_K": 1.54, "heat_carriers": {"median_free_path_nm": 15, "median_speed_km_per_s": 2.5, "median_lifetime_ps": 5.5, "percent_of_heat_capacity_that_carries_half_the_heat": 0.69}, "frequency_below_which_heat_is_carried_cm-1": {"50%": 41, "90%": 183}, "percent_of_heat_by_frequency_cm-1": {"0 to 25": 20, "25 to 50": 39, "50 to 75": 15, "75 to 100": 5, "100 to 125": 3, "125 to 150": 4, "150 to 175": 2, "175 to 200": 3, "200 to 225": 2, "225 to 250": 1, "over 250": 5}, "percent_of_heat_by_branch": {"1": 22, "2": 25, "3": 24, "4": 2, "5": 1, "6": 0, "7 to 66": 26}, "modes_that_carry_the_most_heat": [{"branch": 3, "at": "q = (1/5, 0, 0)", "equivalent_wavevectors": 6, "frequency_cm-1": 30, "speed_km_per_s": 4.6, "lifetime_ps": 14, "percent_of_heat": 6.9}, {"branch": 3, "at": "q = (0, 0, 1/5)", "equivalent_wavevectors": 2, "frequency_cm-1": 26, "speed_km_per_s": 5.2, "lifetime_ps": 27, "percent_of_heat": 4.3}, {"branch": 1, "at": "q = (1/5, 0, 0)", "equivalent_wavevectors": 6, "frequency_cm-1": 17, "speed_km_per_s": 2.7, "lifetime_ps": 23, "percent_of_heat": 3.8}, {"branch": 2, "at": "q = (1/5, 0, 1/5)", "equivalent_wavevectors": 6, "frequency_cm-1": 24, "speed_km_per_s": 2.9, "lifetime_ps": 20, "percent_of_heat": 3.2}, {"branch": 2, "at": "q = (1/5, 0, 0)", "equivalent_wavevectors": 6, "frequency_cm-1": 18, "speed_km_per_s": 2.7, "lifetime_ps": 19, "percent_of_heat": 3.1}, {"branch": 2, "at": "q = (0, 1/5, 1/5)", "equivalent_wavevectors": 6, "frequency_cm-1": 25, "speed_km_per_s": 2.9, "lifetime_ps": 20, "percent_of_heat": 3.1}, {"branch": 3, "at": "q = (1/5, 0, 1/5)", "equivalent_wavevectors": 6, "frequency_cm-1": 38, "speed_km_per_s": 4.5, "lifetime_ps": 8.1, "percent_of_heat": 3.0}, {"branch": 3, "at": "q = (0, 1/5, 1/5)", "equivalent_wavevectors": 6, "frequency_cm-1": 37, "speed_km_per_s": 4.4, "lifetime_ps": 6.2, "percent_of_heat": 2.2}], "heat_capacity_weighted_anharmonic_linewidth_percent_of_frequency": 4.5, "cubic_forces_at_classical_thermal_displacements_percent_of_harmonic": 23, "four_phonon_percent_of_heat_carrying_phonons_scattering": 10, "tunnelling_percent_of_conductivity": 22}, "structure": {"cell": {"a": 12.074, "c": 13.773}, "sites": [["Ba", "18e", 0.377, 0, 0.25], ["Y", "6a", 0, 0, 0.25], ["Sc", "6b", 0, 0, 0], ["S", "36f", 0.0244, 0.1798, 0.3847]], "relaxed_in": "r²SCAN+rVV10", "starting_structure": "a guess, made by putting other elements into another crystal's structure, and relaxing or resizing it with learned potentials"}, "ground_state": {"method": "r²SCAN+rVV10", "program": "dft", "energy_above_hull_meV_per_atom": 0, "magnetic_order": "none"}, "notes_on_the_results": {"notes": ["The conductivity would be 9% higher without four-phonon scattering, and unchanged in the relaxation-time approximation.", "Our own correction for the longest sound waves, which phono3py's mesh samples poorly, gives 12% of the conductivity.", "The grains' walls are taken to scatter every phonon. The conductivity in grains includes 0.27 W/(m K) of tunnelling, which was calculated again with the walls' scattering added to the modes' widths. The values by axis within one grain include tunnelling.", "Tunnelling isn't calculated again for the mean values without four-phonon scattering and with one isotope of each element, but is held at 0.27 W/(m K).", "By the fitted force constants, the lowest optical mode at Γ is 73 cm⁻¹, with 75% of its kinetic energy on Ba and 16% on Y; and the lowest mode of the waves that double the cell, at q = (1/2, 0, 1/2), is 48 cm⁻¹, moving the atoms mostly perpendicular to c, with 64% of its kinetic energy on Ba, 20% on S and 11% on Y. A mode can be low because its atoms are heavy, so these shares needn't show which atom is held most loosely.", "At 600 K its phonons are strongly damped. Heat then also shifts their frequencies, which is left out, and can change the value by a third or more.", "A separate calculation of its harmonic spectrum, by frozen waves, found no imaginary mode at its own wavevectors."]}, "run_times": {"this_property": ["Drawing of randomly displaced supercells: 1 s on 4 vCPUs (AMD EPYC).", "r²SCAN+rVV10 single point, 68 runs: from 9 s (88 atoms, 2 k-points) to 41 s (110 atoms, 4 k-points) on 16 vCPUs (AMD EPYC), summing to 22 min.", "r²SCAN DFPT permittivity and Born charges with their ground state (22 atoms, 32 k-points, further k-points of its own for the field's response): 24 s on 16 vCPUs (AMD EPYC).", "phono3py and FourPhonon, phonon Boltzmann transport with three-phonon scattering and randomly sampled four-phonon processes, after a fit of force constants to given forces (22 atoms, 375 three-phonon q-points): 5.0 min on 16 vCPUs (Intel Xeon).", "Together these used 7.3 vCPU-hours."]}}